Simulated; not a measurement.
{"formula": "NiPd2Cu3", "space_group": "P4/mmm", "property": "Bader charges", "method": {"name": "r²SCAN, with Bader's analysis of the density", "program": "our DFT code", "known_error": "In our tests on over 100 crystals, our DFT code's and VASP's mean charges of an element differed by 0.01 e in the median, and by about 0.3 e at most, in perchlorates, where our DFT code's match a calculation with all the electrons."}, "notes": ["Sites are numbered by element in the order of the structure's list, and are given only where an element's atoms differ by 0.05 e or more.", "A Bader charge is not an oxidation state: in a salt it's usually smaller, and in an alloy it also counts how the atoms share the space.", "Our own script averages the atoms' charges, and gives any maximum of the density on a bond between two like atoms of a non-metal or metalloid to those atoms.", "Electrons between the atoms, as in an electride, count as an atom's unless the density has a maximum there.", "The remaining notes are on the crystal's structure and ground state.", "r²SCAN can give a metal moments that are too large, or that the real one lacks, and can choose the wrong order."], "caution": "The crystal's structure or ground state is in some doubt; see the notes after the results.", "structure": {"cell": {"a": 2.923, "c": 8.776}, "sites": [["Ni", "1a", 0, 0, 0], ["Pd", "2g", 0, 0, 0.3233], ["Cu", "1d", 0.5, 0.5, 0.5], ["Cu", "2h", 0.5, 0.5, 0.1476]], "relaxed_in": "r²SCAN", "starting_structure": "a calculated one from the Alexandria database"}, "values": {"mean_charges_e": {"Ni": 0.07, "Pd": -0.28, "Cu": 0.17}, "charges_of_unlike_sites_e": {"Cu1": 0.25, "Cu2": 0.12}, "mean_basin_volumes_Å3": {"Ni": 11.2, "Pd": 15.5, "Cu": 10.9}}, "ground_state": {"method": "r²SCAN", "program": "our DFT code", "energy_above_hull_meV_per_atom": 57, "magnetic_order": "antiferromagnetic", "kind_of_order_is_decided_in_this_method": false}, "notes_on_the_results": {"notes": ["The remaining notes are on the crystal's structure and ground state.", "The magnetic order is undecided, since the lowest states are too close to rank with confidence."]}, "run_times": {"this_property": ["Our DFT code, r²SCAN single point with Bader charges (12 atoms, 576 k-points, spin-polarised): 48 s on 16 vCPUs (AMD EPYC)."]}}